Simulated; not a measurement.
{"formula": "MgZnPdF6", "space_group": "P-31c", "property": "infrared spectrum", "method": {"name": "r²SCAN, from the harmonic vibrations at Γ and the Born charges, with those charges from Berry phases, and with the electronic permittivity in HSE06", "program": "dft", "known_error": "In our tests of r²SCAN on 200 measured infrared and Raman lines of 41 crystals, half of the frequencies were within 1.6% and nine in ten within 7%, soft ones worst, but no intensity was compared with a measurement; none of those tests was on a magnet."}, "notes": ["In our tests HSE06's electronic permittivity was 5% below the measured one in MnO, and 7 to 25% below PBEsol+U's in four oxides.", "By symmetry, the optical modes are 3A1g + 8Eg, seen in Raman spectra alone; 5A2u + 9Eu, seen in infrared spectra alone; and 4A1u + 5A2g, seen in neither.", "Only a few kinds of bond are examined in naming a mode's motion, so it may also stretch others.", "The lines are at their harmonic, transverse frequencies. Stability away from Γ wasn't calculated. Intensities are areas, averaged over directions and for a mole of the formula as it's written. A relative one has the largest as 100, and is null where symmetry forbids the line. Brackets give the direction of the field that is absorbed. Only the main shares of the kinetic energy are given.", "The remaining notes are on the crystal's structure and ground state.", "r²SCAN can choose the wrong magnetic order, or give one to a crystal that really has none."], "caution": "The crystal's structure or ground state is in some doubt; see the notes after the results.", "values": {"infrared_active_lines": 14, "strongest_line_cm-1": 394, "its_intensity_km_per_mol": 858, "total_intensity_km_per_mol": 2325, "highest_polar_longitudinal_frequency_cm-1": 550, "lines": [{"frequency_cm-1": 105, "symmetry": "A2g", "relative_intensity": null, "raman_active": false, "kinetic_energy": "Zn 76%, F 21%"}, {"frequency_cm-1": 109, "symmetry": "Eg", "relative_intensity": null, "raman_active": true, "kinetic_energy": "F 47%, Zn 43%"}, {"frequency_cm-1": 114, "symmetry": "Eu (⊥ c)", "relative_intensity": 0, "raman_active": false, "kinetic_energy": "Pd 54%, F 46%"}, {"frequency_cm-1": 135, "symmetry": "A2u (∥ c)", "relative_intensity": 6, "raman_active": false, "kinetic_energy": "F 53%, Zn 28%"}, {"frequency_cm-1": 141, "symmetry": "A2u (∥ c)", "relative_intensity": 1, "raman_active": false, "kinetic_energy": "Zn 34%, Pd 32%, F 28%"}, {"frequency_cm-1": 144, "symmetry": "A2g", "relative_intensity": null, "raman_active": false, "kinetic_energy": "F 67%, Mg 32%"}, {"frequency_cm-1": 157, "symmetry": "A1u", "relative_intensity": null, "raman_active": false, "kinetic_energy": "Pd 93%"}, {"frequency_cm-1": 164, "symmetry": "Eu (⊥ c)", "relative_intensity": 0, "raman_active": false, "kinetic_energy": "F 54%, Pd 33%"}, {"frequency_cm-1": 169, "symmetry": "Eg", "relative_intensity": null, "raman_active": true, "kinetic_energy": "F 95%"}, {"frequency_cm-1": 194, "symmetry": "Eu (⊥ c)", "relative_intensity": 0, "raman_active": false, "kinetic_energy": "Pd 56%, Zn 24%, F 16%"}, {"frequency_cm-1": 211, "symmetry": "Eu (⊥ c)", "relative_intensity": 22, "raman_active": false, "kinetic_energy": "F 85%"}, {"frequency_cm-1": 222, "symmetry": "Eg", "relative_intensity": null, "raman_active": true, "kinetic_energy": "F 79%, Zn 21%"}, {"frequency_cm-1": 231, "symmetry": "A1u", "relative_intensity": null, "raman_active": false, "kinetic_energy": "F 100%"}, {"frequency_cm-1": 259, "symmetry": "A1g", "relative_intensity": null, "raman_active": true, "kinetic_energy": "F 100%"}, {"frequency_cm-1": 278, "symmetry": "A2u (∥ c)", "relative_intensity": 0, "raman_active": false, "kinetic_energy": "F 41%, Mg 27%, Pd 25%"}, {"frequency_cm-1": 285, "symmetry": "Eu (⊥ c)", "relative_intensity": 0, "raman_active": false, "kinetic_energy": "F 81%"}, {"frequency_cm-1": 286, "symmetry": "Eg", "relative_intensity": null, "raman_active": true, "kinetic_energy": "F 98%", "motion": "stretches Zn–F"}, {"frequency_cm-1": 286, "symmetry": "A2g", "relative_intensity": null, "raman_active": false, "kinetic_energy": "F 72%, Mg 20%"}, {"frequency_cm-1": 298, "symmetry": "Eg", "relative_intensity": null, "raman_active": true, "kinetic_energy": "F 53%, Zn 24%, Mg 23%"}, {"frequency_cm-1": 310, "symmetry": "Eu (⊥ c)", "relative_intensity": 27, "raman_active": false, "kinetic_energy": "F 58%, Zn 19%", "motion": "stretches Zn–F"}, {"frequency_cm-1": 328, "symmetry": "Eg", "relative_intensity": null, "raman_active": true, "kinetic_energy": "F 98%"}, {"frequency_cm-1": 341, "symmetry": "Eu (⊥ c)", "relative_intensity": 6, "raman_active": false, "kinetic_energy": "F 94%"}, {"frequency_cm-1": 349, "symmetry": "A2u (∥ c)", "relative_intensity": 39, "raman_active": false, "kinetic_energy": "F 86%", "motion": "stretches Zn–F"}, {"frequency_cm-1": 362, "symmetry": "A2g", "relative_intensity": null, "raman_active": false, "kinetic_energy": "F 81%", "motion": "stretches Zn–F"}, {"frequency_cm-1": 389, "symmetry": "Eg", "relative_intensity": null, "raman_active": true, "kinetic_energy": "F 74%, Mg 21%", "motion": "stretches Zn–F"}, {"frequency_cm-1": 390, "symmetry": "A1g", "relative_intensity": null, "raman_active": true, "kinetic_energy": "F 100%"}, {"frequency_cm-1": 394, "symmetry": "Eu (⊥ c)", "relative_intensity": 100, "raman_active": false, "kinetic_energy": "F 65%, Mg 29%", "motion": "stretches Zn–F"}, {"frequency_cm-1": 406, "symmetry": "A1u", "relative_intensity": null, "raman_active": false, "kinetic_energy": "F 100%"}, {"frequency_cm-1": 411, "symmetry": "A2u (∥ c)", "relative_intensity": 41, "raman_active": false, "kinetic_energy": "F 55%, Mg 44%", "motion": "stretches Mg–F"}, {"frequency_cm-1": 458, "symmetry": "Eg", "relative_intensity": null, "raman_active": true, "kinetic_energy": "F 57%, Mg 42%", "motion": "stretches Mg–F"}, {"frequency_cm-1": 460, "symmetry": "Eu (⊥ c)", "relative_intensity": 26, "raman_active": false, "kinetic_energy": "F 63%, Mg 35%", "motion": "stretches Mg–F"}, {"frequency_cm-1": 479, "symmetry": "A1u", "relative_intensity": null, "raman_active": false, "kinetic_energy": "F 93%"}, {"frequency_cm-1": 482, "symmetry": "A1g", "relative_intensity": null, "raman_active": true, "kinetic_energy": "F 100%"}, {"frequency_cm-1": 521, "symmetry": "A2g", "relative_intensity": null, "raman_active": false, "kinetic_energy": "F 59%, Mg 34%", "motion": "stretches Mg–F"}]}, "structure": {"cell": {"a": 5.219, "c": 9.154}, "sites": [["Mg", "2c", "1/3", "2/3", 0.25], ["Zn", "2d", "2/3", "1/3", 0.25], ["Pd", "2b", 0, 0, 0], ["F", "12i", 0.0061, 0.3524, 0.1341]], "relaxed_in": "r²SCAN", "starting_structure": "a calculated one from the Alexandria database"}, "ground_state": {"method": "r²SCAN", "program": "dft", "energy_above_hull_meV_per_atom": 30, "magnetic_order": "antiferromagnetic"}, "notes_on_the_results": {"notes": ["The Born charges, as means over directions and each element's atoms, are 2.14 for Mg, 2.34 for Zn, 2.34 for Pd and −1.14 for F. A line's dipole needn't follow from the mean Born charges, since their principal values run from −1.75 to −0.68 for F.", "The remaining notes are on the crystal's structure and ground state.", "Without a U, the gap in r²SCAN of a compound with moments on an open d shell can be several times too narrow."]}, "run_times": {"this_property": ["r²SCAN finite-difference Γ-point phonons with their ground state (18 atoms, 75 k-points, spin-polarised): 4.0 min on 16 vCPUs (Intel Xeon).", "r²SCAN single point with Berry-phase polarisation, 10 runs (18 atoms, 144 k-points, spin-polarised): 10 to 46 s each on 16 vCPUs, summing to 5.0 min.", "HSE06 single point (18 atoms, 32 k-points, spin-polarised): 21 s on 16 vCPUs (AMD EPYC).", "HSE06 DFPT permittivity and Born charges with their ground state (18 atoms, 32 k-points, further k-points of its own for the field's response, spin-polarised): 6.4 min on 32 vCPUs (Intel Xeon).", "Together these used 5.9 vCPU-hours."]}}